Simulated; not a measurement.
{"formula": "BiOI", "space_group": "P4/nmm", "property": "the gap in a hybrid whose share of exact exchange follows the crystal's screening", "method": {"name": "a dielectric-dependent hybrid, starting from the crystal as relaxed in r²SCAN+rVV10", "program": "dft", "run_in": "DD-r²SCANH with spin–orbit coupling", "in_general": "DD-r²SCANH is r²SCAN with a share 1/ε∞ of exact exchange at every range. Elements beyond Ni bring spin–orbit coupling, except beside some lanthanides. Zero-point motion, narrowing wide gaps by up to 1 eV, is omitted. Allowing for both, over 39 solids (Riemelmoser et al., 2026, Nat. Commun. 17, 8323) its mean error was 0.1 eV for gaps under 4.5 eV and 0.4 above. HSE06 rivals it only below 2 eV. The DFT code gives the permittivity and the levels, and our own scripts find the band edges among them.", "caveats": ["This hybrid has no fitted number, but its authors chose r²SCAN as its base by agreement with measured band gaps, and this crystal may have been among those compared."]}, "structure": {"origin_choice": 2, "cell": {"a": 3.99, "c": 9.239}, "sites": [["Bi", "2c", 0.25, 0.25, 0.1319], ["O", "2a", 0.75, 0.25, 0], ["I", "2c", 0.25, 0.25, 0.6689]], "relaxed_in": "r²SCAN+rVV10", "starting_structure": "a measured one from the Crystallography Open Database"}, "values": {"band_gap_by_DD-r²SCANH_in_eV": 2.21, "excess_of_the_least_direct_gap_over_the_band_gap_by_DD-r²SCANH_in_eV": 0.07, "electronic_permittivity_by_r²SCAN": 6.98}, "notes_on_the_results": {"notes": ["The DFT code calculated the crystal as relaxed in r²SCAN+rVV10, with no atom moved, in the dielectric-dependent hybrid DD-r²SCANH, which here is r²SCAN with 14.3% exact exchange at every range.", "That share is the inverse of the electronic permittivity, which by perturbation theory in r²SCAN is 6.98, the mean of the principal values 5.47, 7.74 and 7.74.", "Band gap in DD-r²SCANH, with spin–orbit coupling: 2.21 eV, indirect, from a point near k = (0.42, 0, 0.5) to a point near k = (0, 0, 0.33). The least direct gap is 2.29 eV, at Z. Without the coupling the band gap is 2.66 eV. Here k is in the reciprocal axes of the conventional cell."]}, "run_times": {"this_calculation": ["r²SCAN DFPT permittivity and Born charges with their ground state (6 atoms, 100 k-points, further k-points of its own for the field's response): 31 s on 4 vCPUs (AMD EPYC).", "r²SCAN-based global hybrid single point with band energies (6 atoms, 64 k-points, bands at 2 k-points): 25 s on 16 vCPUs (AMD EPYC).", "r²SCAN+SOC single point with band energies (6 atoms, 75 k-points, with a search for the band edges over many further k-points): 4 s on 16 vCPUs (AMD EPYC).", "r²SCAN-based global hybrid+SOC single point with band energies (6 atoms, 64 k-points, bands at 2 k-points): 2.4 min on 16 vCPUs (Intel Xeon).", "Together these used 48 vCPU-minutes."]}}